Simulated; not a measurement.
{"material": "amorphous Ga₂Zn₂O₅ on monolayer MoS₂", "family": "amorphous insulators on monolayer channels", "design": {"channel": "MoS2", "host": "Ga", "guest": "Zn", "share": 0.5, "nitrogen": 0}, "what": "one cell of amorphous Ga₂Zn₂O₅", "formula": "Ga30Zn30O75", "method": "Quenched from the melt with the learned potential PET-MAD, which also gave the vibrations, and relaxed with its cell in r²SCAN (our DFT code). The gap with vibrations is from one snapshot, so its difference from the gap at rest is noisy. A gap is at Γ. It passes over one filled level for every 20 anions, and up to as many empty ones that are spread over fewer than ten atoms. The optical permittivity is from r²SCAN in VASP.", "check_against_measurements": {"summary": "This method failed its check, against 20 barriers for holes by photoemission on MoS₂ and WS₂ of one or more layers. A change of insulator was 1.31 eV off (root mean square), where 0.5 was allowed and predicting no change gives 1.28. The values were 1.0 eV off, and the worst, one each of TiO₂ and ZnO, 2.5 eV. Three changes of channel on silica were 0.95 eV off, against 0.57. Six conduction edges by internal photoemission were from 0.4 eV too low to 1.4 eV too high. These figures are from before hydrogen was tethered to the anions in the melt. The channel's gap, which the barrier for electrons subtracts, is unchecked, as are the density, the permittivity and the bonds.", "properties": {}}, "caveats": ["By our own rule, a cell is partly crystallised if its cations' strongest Bragg peak is over half a perfect crystal's. Glassy ones have 0.15 to 0.4 of it, and some lie between.", "The hybrid's gaps of these glasses can miss those of real films by about 2 eV either way. Silica's is 9.9 eV against a measured 8.9 (Afanas'ev and Stesmans, 2000)."], "quench_ps": 14.7, "partly_crystallised": false, "density_g_cm3": 4.976, "optical_permittivity_zz": 3.568, "gap_ev": {"r2scan": 1.905, "hse06": 3.137, "dielectric_dependent_pbe0": 4.166, "dielectric_dependent_pbe0_with_vibrations": 3.833}, "cations": {"Ga": {"anions_around": 4.267, "median_bond_angstrom": 1.867}, "Zn": {"anions_around": 4.033, "median_bond_angstrom": 1.977}}, "largest_force_left_ev_angstrom": 0.039, "structure_from_learned_potential": {"lattice_angstrom": [[12.067, 0.0, 0.0], [0.0, 12.067, 0.0], [0.0, 0.0, 12.067]], "sites_fractional": [["Ga", 0.9402, 0.7529, 0.1357], ["O", 0.0937, 0.7228, 0.8123], ["O", 0.4313, 0.7333, 0.4879], ["Ga", 0.0891, 0.5847, 0.2929], ["O", 0.7944, 0.4372, 0.9324], ["O", 0.8167, 0.6751, 0.1794], ["O", 0.5019, 0.8863, 0.3432], ["O", 0.2729, 0.444, 0.426], ["Ga", 0.0168, 0.3298, 0.6232], ["Ga", 0.3054, 0.9821, 0.7895], ["O", 0.0696, 0.7, 0.1918], ["O", 0.5796, 0.3269, 0.9933], ["O", 0.3763, 0.7577, 0.1988], ["O", 0.5387, 0.2039, 0.1999], ["Ga", 0.4744, 0.303, 0.0962], ["O", 0.7538, 0.2137, 0.8255], ["O", 0.948, 0.2871, 0.1732], ["Ga", 0.4215, 0.8819, 0.478], ["Zn", 0.7301, 0.5626, 0.2498], ["O", 0.2626, 0.9744, 0.949], ["O", 0.9985, 0.4736, 0.2526], ["O", 0.2352, 0.6967, 0.0155], ["Ga", 0.4421, 0.1286, 0.5621], ["Ga", 0.3186, 0.226, 0.7429], ["Zn", 0.9579, 0.3419, 0.3393], ["Ga", 0.7474, 0.7115, 0.4698], ["Ga", 0.618, 0.9339, 0.9435], ["Ga", 0.0191, 0.1851, 0.0761], ["O", 0.649, 0.424, 0.7511], ["Zn", 0.8301, 0.0166, 0.0875], ["Ga", 0.7888, 0.2881, 0.1828], ["O", 0.2357, 0.5872, 0.2486], ["Ga", 0.4786, 0.7834, 0.8098], ["O", 0.4777, 0.5552, 0.3238], ["Zn", 0.0232, 0.1356, 0.4917], ["O", 0.7213, 0.4274, 0.1609], ["Zn", 0.3773, 0.0891, 0.9856], ["O", 0.9246, 0.3948, 0.7351], ["O", 0.1746, 0.4727, 0.8699], ["Ga", 0.8023, 0.8069, 0.9101], ["Zn", 0.2224, 0.2985, 0.4774], ["O", 0.7594, 0.1697, 0.0953], ["Zn", 0.4443, 0.63, 0.604], ["Ga", 0.2286, 0.7226, 0.1636], ["Zn", 0.2064, 0.3302, 0.9541], ["Zn", 0.2846, 0.0858, 0.3846], ["Zn", 0.8257, 0.7051, 0.69], ["O", 0.6664, 0.9651, 0.192], ["O", 0.557, 0.0663, 0.9931], ["O", 0.6836, 0.7502, 0.6022], ["O", 0.1467, 0.4144, 0.6211], ["Zn", 0.3076, 0.8217, 0.965], ["Ga", 0.725, 0.8078, 0.2015], ["O", 0.5855, 0.8916, 0.8], ["O", 0.2764, 0.5988, 0.6405], ["O", 0.7735, 0.6549, 0.8359], ["O", 0.7698, 0.9754, 0.9361], ["Zn", 0.0211, 0.8578, 0.8184], ["O", 0.1285, 0.8041, 0.5869], ["O", 0.1827, 0.3854, 0.1147], ["O", 0.1385, 0.0445, 0.4348], ["Ga", 0.7843, 0.3632, 0.7973], ["Zn", 0.6301, 0.5766, 0.8131], ["O", 0.0049, 0.1815, 0.6463], ["O", 0.3908, 0.1063, 0.812], ["O", 0.3869, 0.3648, 0.7576], ["O", 0.2986, 0.9193, 0.382], ["Zn", 0.6367, 0.9646, 0.3576], ["O", 0.5656, 0.3283, 0.4009], ["Zn", 0.263, 0.4667, 0.741], ["Ga", 0.2506, 0.2623, 0.1737], ["Zn", 0.146, 0.9949, 0.0729], ["O", 0.3999, 0.3694, 0.2163], ["Zn", 0.128, 0.6188, 0.9312], ["Zn", 0.8723, 0.5871, 0.9435], ["O", 0.6824, 0.8048, 0.0136], ["O", 0.7053, 0.5816, 0.4041], ["Ga", 0.0305, 0.4142, 0.1074], ["O", 0.7696, 0.2398, 0.564], ["O", 0.8015, 0.2916, 0.3348], ["O", 0.7476, 0.0338, 0.6683], ["O", 0.6749, 0.0937, 0.4345], ["O", 0.4432, 0.1238, 0.4097], ["O", 0.8878, 0.6952, 0.5432], ["O", 0.6027, 0.7101, 0.1986], ["O", 0.5347, 0.2262, 0.6386], ["Zn", 0.8482, 0.0321, 0.8015], ["O", 0.9065, 0.0322, 0.4536], ["Ga", 0.5547, 0.0587, 0.152], ["Ga", 0.7948, 0.0873, 0.5326], ["Ga", 0.4537, 0.2528, 0.3258], ["Zn", 0.6721, 0.1902, 0.9621], ["O", 0.284, 0.2348, 0.3229], ["Ga", 0.5632, 0.7056, 0.0519], ["O", 0.5903, 0.5729, 0.9825], ["O", 0.3073, 0.207, 0.5869], ["O", 0.0161, 0.824, 0.3763], ["Ga", 0.6907, 0.251, 0.4311], ["Zn", 0.2107, 0.7333, 0.7067], ["O", 0.4368, 0.9792, 0.5924], ["Ga", 0.1983, 0.5294, 0.5275], ["O", 0.0926, 0.6058, 0.4465], ["O", 0.9266, 0.7546, 0.9831], ["O", 0.744, 0.8297, 0.3668], ["Ga", 0.6692, 0.4484, 0.0188], ["O", 0.8686, 0.8849, 0.1853], ["O", 0.8483, 0.8482, 0.7682], ["O", 0.0042, 0.5256, 0.0014], ["Ga", 0.0259, 0.7378, 0.4993], ["Zn", 0.6735, 0.181, 0.6919], ["O", 0.1576, 0.1482, 0.1359], ["O", 0.3339, 0.8294, 0.7815], ["Ga", 0.3455, 0.4946, 0.2982], ["O", 0.9988, 0.0093, 0.8299], ["O", 0.5012, 0.4847, 0.5741], ["Zn", 0.1617, 0.9542, 0.5627], ["O", 0.4716, 0.7986, 0.9681], ["O", 0.1944, 0.0166, 0.699], ["Zn", 0.09, 0.122, 0.7713], ["Zn", 0.0221, 0.4149, 0.8619], ["Zn", 0.1379, 0.9091, 0.3296], ["Ga", 0.3683, 0.9028, 0.2401], ["Zn", 0.4833, 0.7127, 0.3213], ["O", 0.5014, 0.6485, 0.755], ["Zn", 0.6895, 0.8861, 0.6771], ["O", 0.0456, 0.2986, 0.4632], ["Ga", 0.5179, 0.3785, 0.677], ["O", 0.346, 0.2407, 0.0409], ["O", 0.0303, 0.3014, 0.9779], ["O", 0.2022, 0.8886, 0.1827], ["O", 0.4075, 0.0178, 0.1513], ["O", 0.9871, 0.041, 0.0635], ["Zn", 0.5726, 0.4906, 0.4337], ["O", 0.1892, 0.2387, 0.8201], ["Zn", 0.8881, 0.9131, 0.3494]]}, "structure_after_r2scan": {"lattice_angstrom": [[12.189, 0.107, -0.141], [0.107, 12.005, -0.044], [-0.141, -0.044, 11.984]], "sites_fractional": [["Ga", 0.939, 0.7538, 0.1396], ["O", 0.0923, 0.7263, 0.8121], ["O", 0.4254, 0.7296, 0.485], ["Ga", 0.0922, 0.587, 0.2913], ["O", 0.7927, 0.4343, 0.9345], ["O", 0.8193, 0.6774, 0.1862], ["O", 0.5018, 0.8829, 0.3452], ["O", 0.2731, 0.4446, 0.4288], ["Ga", 0.0174, 0.3333, 0.6223], ["Ga", 0.3002, 0.9815, 0.7904], ["O", 0.0718, 0.7007, 0.1884], ["O", 0.5765, 0.3259, 0.9959], ["O", 0.3788, 0.7566, 0.1943], ["O", 0.5372, 0.2014, 0.2013], ["Ga", 0.4733, 0.3032, 0.0985], ["O", 0.7558, 0.2106, 0.8287], ["O", 0.9499, 0.2876, 0.1717], ["Ga", 0.4213, 0.8787, 0.4785], ["Zn", 0.7254, 0.5669, 0.2474], ["O", 0.2611, 0.9722, 0.9483], ["O", 0.0016, 0.4767, 0.2503], ["O", 0.2351, 0.695, 0.0139], ["Ga", 0.4419, 0.1257, 0.5646], ["Ga", 0.3171, 0.226, 0.7428], ["Zn", 0.9606, 0.3479, 0.3369], ["Ga", 0.748, 0.7117, 0.4684], ["Ga", 0.6203, 0.9354, 0.9437], ["Ga", 0.0221, 0.1845, 0.0751], ["O", 0.6488, 0.4197, 0.7506], ["Zn", 0.8357, 0.0186, 0.0875], ["Ga", 0.7929, 0.2889, 0.1834], ["O", 0.2382, 0.5907, 0.2534], ["Ga", 0.4792, 0.786, 0.8068], ["O", 0.4789, 0.553, 0.3237], ["Zn", 0.0238, 0.1389, 0.4875], ["O", 0.7228, 0.4279, 0.1607], ["Zn", 0.3737, 0.0882, 0.9865], ["O", 0.9228, 0.3952, 0.7348], ["O", 0.1743, 0.4737, 0.8723], ["Ga", 0.8025, 0.8057, 0.9095], ["Zn", 0.222, 0.2981, 0.475], ["O", 0.7609, 0.1685, 0.0977], ["Zn", 0.4392, 0.6273, 0.6024], ["Ga", 0.2303, 0.7219, 0.1626], ["Zn", 0.2079, 0.3306, 0.9559], ["Zn", 0.2862, 0.0855, 0.3858], ["Zn", 0.8262, 0.7047, 0.6888], ["O", 0.6599, 0.9606, 0.1942], ["O", 0.5564, 0.0669, 0.9934], ["O", 0.6843, 0.7513, 0.6002], ["O", 0.1436, 0.4184, 0.6237], ["Zn", 0.3095, 0.817, 0.9632], ["Ga", 0.7248, 0.8094, 0.2018], ["O", 0.5861, 0.8918, 0.7994], ["O", 0.2753, 0.5991, 0.6434], ["O", 0.7724, 0.6536, 0.833], ["O", 0.7696, 0.9754, 0.9369], ["Zn", 0.0178, 0.8617, 0.81], ["O", 0.1217, 0.8071, 0.5899], ["O", 0.1819, 0.3866, 0.1174], ["O", 0.1387, 0.0465, 0.43], ["Ga", 0.7863, 0.3607, 0.7973], ["Zn", 0.6312, 0.5757, 0.8088], ["O", 0.0044, 0.1851, 0.6431], ["O", 0.3869, 0.104, 0.8139], ["O", 0.386, 0.3643, 0.7571], ["O", 0.2998, 0.9203, 0.3806], ["Zn", 0.6332, 0.9637, 0.3611], ["O", 0.5696, 0.3278, 0.4018], ["Zn", 0.2619, 0.468, 0.7451], ["Ga", 0.2521, 0.2627, 0.1749], ["Zn", 0.1483, 0.9935, 0.0701], ["O", 0.3985, 0.3674, 0.2201], ["Zn", 0.1218, 0.6213, 0.9328], ["Zn", 0.8676, 0.5845, 0.9463], ["O", 0.6832, 0.8043, 0.013], ["O", 0.7047, 0.5805, 0.4046], ["Ga", 0.0308, 0.4139, 0.1054], ["O", 0.7696, 0.2407, 0.5671], ["O", 0.8072, 0.2929, 0.3364], ["O", 0.7465, 0.0342, 0.6688], ["O", 0.6841, 0.094, 0.4297], ["O", 0.4465, 0.1216, 0.4114], ["O", 0.8887, 0.6948, 0.542], ["O", 0.6063, 0.7061, 0.1974], ["O", 0.5326, 0.2237, 0.6419], ["Zn", 0.8452, 0.0406, 0.8073], ["O", 0.9111, 0.029, 0.462], ["Ga", 0.5509, 0.056, 0.1518], ["Ga", 0.7991, 0.0876, 0.5365], ["Ga", 0.457, 0.251, 0.329], ["Zn", 0.6705, 0.1893, 0.9638], ["O", 0.2848, 0.2339, 0.3253], ["Ga", 0.5655, 0.7059, 0.049], ["O", 0.5927, 0.5729, 0.9783], ["O", 0.3073, 0.205, 0.5858], ["O", 0.0168, 0.8246, 0.3733], ["Ga", 0.6964, 0.2514, 0.4286], ["Zn", 0.2088, 0.7345, 0.7087], ["O", 0.4397, 0.976, 0.5938], ["Ga", 0.1964, 0.5293, 0.5297], ["O", 0.0918, 0.6065, 0.446], ["O", 0.9227, 0.7493, 0.9864], ["O", 0.7454, 0.8312, 0.3675], ["Ga", 0.6675, 0.446, 0.0175], ["O", 0.867, 0.8882, 0.1861], ["O", 0.8488, 0.8472, 0.769], ["O", 0.0035, 0.5247, 0.9982], ["Ga", 0.0234, 0.7386, 0.4978], ["Zn", 0.6733, 0.1822, 0.6914], ["O", 0.1612, 0.1479, 0.1342], ["O", 0.3333, 0.829, 0.7797], ["Ga", 0.3466, 0.4945, 0.3035], ["O", 0.9961, 0.0144, 0.8258], ["O", 0.4985, 0.4814, 0.573], ["Zn", 0.1535, 0.956, 0.5604], ["O", 0.4718, 0.7985, 0.9657], ["O", 0.1909, 0.019, 0.6972], ["Zn", 0.0882, 0.1251, 0.7713], ["Zn", 0.0253, 0.4148, 0.8595], ["Zn", 0.1383, 0.9083, 0.3289], ["Ga", 0.3673, 0.9022, 0.2383], ["Zn", 0.4858, 0.7107, 0.3184], ["O", 0.5026, 0.65, 0.7521], ["Zn", 0.6884, 0.8876, 0.6771], ["O", 0.048, 0.301, 0.4616], ["Ga", 0.5153, 0.3767, 0.6783], ["O", 0.3452, 0.2422, 0.0412], ["O", 0.0321, 0.2999, 0.9759], ["O", 0.2033, 0.8869, 0.1827], ["O", 0.4055, 0.0175, 0.1501], ["O", 0.9903, 0.0398, 0.0627], ["Zn", 0.5761, 0.4909, 0.4369], ["O", 0.1893, 0.2413, 0.818], ["Zn", 0.8869, 0.9154, 0.3512]]}, "run_times": ["r²SCAN and HSE06 on the channel in our DFT code, 2 runs (3 to 12 atoms): 8 to 30 s each on 16 vCPUs (AMD EPYC, Intel Xeon).", "melt, quench and vibrations of the glass with PET-MAD, 6 runs (135 atoms): 3,164 to 4,138 s each on 4 vCPUs (AMD EPYC).", "r²SCAN relaxation of the glass in our DFT code, 6 runs (135 atoms): 243 to 547 s each on 16 vCPUs (AMD EPYC, Intel Xeon).", "levels of the glass in our DFT code, once with HSE06 and twice with dielectric-dependent PBE0, 6 runs (135 atoms): 527 to 1,126 s each on 16 vCPUs (AMD EPYC, Intel Xeon).", "melt and quench of the film with PET-MAD, 16 runs (156 atoms): 2,494 to 3,147 s each on 4 vCPUs (AMD EPYC, Intel Xeon).", "relaxation of the sheet on the film with PET-MAD and D3, 16 runs (192 atoms): 494 to 1,355 s each on 4 vCPUs (AMD EPYC, Intel Xeon).", "r²SCAN+rVV10 relaxation of the stack in our DFT code, 16 runs (192 atoms): 72 to 145 s each on 16 vCPUs (AMD EPYC, Intel Xeon)."]}